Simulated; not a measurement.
{"formula": "Sc2ZrPt9", "space_group": "P4/mmm", "property": "plasma frequency and Fermi velocity", "method": {"name": "r²SCAN", "program": "The DFT code and BoltzTraP2 26.3.1", "known_error": "In our tests on 28 metals, its plasma frequencies missed the measured ones by 13% in the median and were mostly too high, most of all in the magnets Fe and FeSn, at 1.7 and 2.6 times the measured."}, "notes": ["BoltzTraP2 interpolated the bands from 1734 irreducible k-points. The sums over the Fermi surface are at 300 K, without spin–orbit coupling. The plasma frequency is Drude's, unscreened. All electrons are taken to have one mean free path λ, which isn't calculated. Correlations that make electrons heavier are left out."], "values": {"plasma_frequency_eV": 4.05, "rms_fermi_velocity_1e5_m_per_s": 4.32, "resistivity_times_mean_free_path_1e-16_ohm_m2": 15.1, "lowest_plasma_frequency_eV": 3.97, "highest_plasma_frequency_eV": 4.09, "resistivity_times_mean_free_path_along_best_axis_1e-16_ohm_m2": 14.7, "resistivity_times_mean_free_path_along_worst_axis_1e-16_ohm_m2": 15.9}, "structure": {"cell": {"a": 3.994, "c": 11.97}, "sites": [["Sc", "2g", 0, 0, 0.3363], ["Zr", "1a", 0, 0, 0], ["Pt", "1c", 0.5, 0.5, 0], ["Pt", "2e", 0, 0.5, 0.5], ["Pt", "2h", 0.5, 0.5, 0.3338], ["Pt", "4i", 0, 0.5, 0.1674]], "relaxed_in": "r²SCAN", "starting_structure": "a calculated one from the Alexandria database"}, "ground_state": {"method": "r²SCAN", "program": "dft", "energy_above_hull_meV_per_atom": 0, "magnetic_order": "none"}, "notes_on_the_results": {"notes": ["The plasma frequency is 4.09 eV in the ab plane and 3.97 along c, with a root mean square of 4.05. On their own k-mesh, these sums have 0.54 states per eV and atom at the Fermi level.", "The resistivity times λ is 14.7 × 10⁻¹⁶ Ω m² in the ab plane and 15.9 along c, with a harmonic mean of 15.1."]}, "run_times": {"this_property": ["r²SCAN single point with band energies (12 atoms, 256 k-points, bands at 50 k-points): 24 s on 4 vCPUs (AMD EPYC).", "r²SCAN single point with band energies, 10 runs (12 atoms, 256 k-points): from 11 s (bands at 126 k-points) to 26 s (bands at 320 k-points) on 16 vCPUs (AMD EPYC), summing to 3.4 min.", "BoltzTraP2, band interpolation and Boltzmann transport, 5 runs (12 atoms): from 5 s (8 bands, 50 irreducible k-points) to 29 s (10 bands, 1,734 irreducible k-points) on 4 vCPUs (AMD EPYC), summing to 61 s.", "Together these used 60 vCPU-minutes."]}}